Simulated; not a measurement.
{"formula": "Cu2AgGa2", "space_group": "Cmmm", "property": "orbital make-up of the electronic states", "method": {"name": "r²SCAN, with Löwdin's projections of the states", "program": "our DFT code", "known_error": "In our tests on 61 crystals, our DFT code and VASP agreed within 0.05 eV on a centre and 1 point on a share nine times in ten, but another choice of orbitals often changes a share by 10 to 60% of itself, and typically moves a centre by 0.1 eV, or by 0.3 for an early metal's d and 0.7 for a metal's p."}, "notes": ["Our DFT code projects the states on free atoms' orbitals, made orthogonal by Löwdin's method, and our own script averages over energy, so counts and shares are approximate.", "A shell's centre is the mean energy of the middle 80% of its filled states, over all its element's atoms, and its marks are the means around their 10% and 90% points. Its count includes its share of the bonds, so a formally empty shell has one too.", "Energies are from the Fermi level, and states are counted down to −12 eV, or −17 for Ga 4s and Ga 4p. A shell may have gaps between its marks, so its centre is a mean and needn't be a level. Weight in a distant band can pull a mark far out, and the centre too.", "Densities of states are of both spins, and are converged to about 5%, except beside narrow peaks and in dips. Those at the Fermi level are averaged over about 0.1 eV, so beside a steep edge they take in its tail.", "The rest of the states lies in shells that aren't named, such as most elements' outer s, or in no orbital, as between the atoms. Most metals' empty p shells aren't projected on, so their neighbours' counts and shares take in part of that weight."], "structure": {"cell": {"a": 2.765, "b": 13.397, "c": 4.102}, "sites": [["Cu", "4i", 0, 0.3279, 0], ["Ag", "2a", 0, 0, 0], ["Ga", "4j", 0, 0.147, 0.5]], "relaxed_in": "r²SCAN", "starting_structure": "a calculated one from the Alexandria database"}, "values": {"filled_shells": {"Cu 3d": {"electrons_per_atom": 9.7, "centre_eV": -3.63, "lower_mark_eV": -4.9, "upper_mark_eV": -2.5}, "Ag 4d": {"electrons_per_atom": 9.8, "centre_eV": -5.2, "lower_mark_eV": -6.3, "upper_mark_eV": -3.6}, "Ga 4s": {"electrons_per_atom": 1.3, "centre_eV": -6.59, "lower_mark_eV": -10.0, "upper_mark_eV": -1.6}, "Ga 4p": {"electrons_per_atom": 2.4, "centre_eV": -3.95, "lower_mark_eV": -8.2, "upper_mark_eV": -0.7}}, "states_at_the_fermi_level_per_eV_per_atom": 0.25, "mean_states_per_eV_per_atom_in_ranges_from_the_fermi_level": {"−1.5 to 0 eV": 0.29, "−0.3 to 0 eV": 0.26, "0 to 0.3 eV": 0.25, "0 to 1.5 eV": 0.29}, "shares_at_the_fermi_level_percent": {"Ga 4p": 50, "Cu 3d": 14, "Ga 4s": 12, "Ag 4d": 3, "the rest": 21}, "states_at_the_fermi_level_per_eV_per_atom_of_its_element": {"Cu 3d": 0.084, "Ag 4d": 0.038, "Ga 4s": 0.077, "Ga 4p": 0.31}}, "ground_state": {"method": "r²SCAN", "program": "our DFT code", "energy_above_hull_meV_per_atom": 96, "magnetic_order": "none"}, "notes_on_the_results": {"notes": ["Within 1.5 eV of the Fermi level the density of states, per eV and atom and averaged over about 0.1 eV, is highest (0.37) at the lower end of that range. Within 1.5 eV of the Fermi level it is lowest (0.24) at +0.05 eV."]}, "run_times": {"this_property": ["Our DFT code, r²SCAN single point with density of states (5 atoms, 1,521 k-points, 9,216-point k-mesh for the density of states): 25 s on 16 vCPUs (AMD EPYC)."]}}